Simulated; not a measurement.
{"formula": "Mg2RhAl3", "space_group": "R-3m", "property": "relaxed structure and formation energy", "method": {"name": "r²SCAN", "program": "dft", "known_error": "On alloys and other crystals with few anions or none in our tests, it missed measured formation enthalpies by 0.05 eV per atom and volumes by 1.5% on average. Its competing phases and elements may have used any of our builds. Put on one zero, their energies agreed within 0.13 meV per atom in nine of ten, but about one magnetic run in fifty ended in another state."}, "notes": ["A learned potential took the relaxation's first steps, and DFT finished it. No distortion of lower symmetry was looked for, except any that an order of spins or orbitals brings, so the crystal may be unstable against one.", "The hull is built from a list of measured and predicted phases of these elements, in the same method. Most of those were relaxed by a learned potential and then loosely by DFT, which in a few left the potential's cell as it was.", "In our tests the cohesive energies of 22 transition metals missed by 0.4 eV per atom on average, and a compound carries its elements' errors in proportion.", "The states at the Fermi level are averaged over about 0.1 eV.", "The formation energy is relative to hcp Mg, fcc Rh and fcc Al."], "values": {"formation_energy_eV_per_atom": -0.458, "energy_above_hull_meV_per_atom": 11, "cohesive_energy_eV_per_atom": 3.73, "band_gap_eV": 0.0, "states_at_fermi_level_per_eV_per_atom": 0.29, "unenhanced_sommerfeld_coefficient_mJ_per_K2_per_mol_of_atoms": 0.68, "density_g_per_cm3": 3.87, "volume_Å3_per_atom": 16.63, "magnetic_order": "none", "dimensions_of_bonding": 3, "is_polar": false, "nearest_neighbours_Å": {"Rh–Al": 2.57, "Mg–Al": 2.97}, "neighbours": {"Mg": "9 Al (3 at 2.97 and 6 at 3.08 Å), 3 Rh at 3.08 Å and 4 Mg at 3.19 Å", "Rh": "6 Al at 2.57 Å and 6 Mg at 3.08 Å [icosahedron]", "Al": "2 Rh at 2.57 Å, 4 Al at 2.63 Å and 6 Mg (2 at 2.97 and 4 at 3.08 Å) [icosahedron]"}, "lowest_mixture_of_other_formulas": [{"formula": "Rh2Al5", "space_group": "P6_3/mmc", "share_of_atoms": 0.583, "formation_energy_eV_per_atom": -0.797, "structure_is_from": "the Materials Project"}, {"formula": "Mg3Al2", "space_group": "P4_132", "share_of_atoms": 0.208, "formation_energy_eV_per_atom": -0.018, "structure_is_from": "OQMD"}, {"formula": "Mg", "share_of_atoms": 0.208}], "energy_above_that_mixture_meV_per_atom": 11}, "structure": {"cell": {"a": 5.269, "c": 12.454}, "sites": [["Mg", "6c", 0, 0, 0.3718], ["Rh", "3a", 0, 0, 0], ["Al", "9d", 0.5, 0, 0.5]], "relaxed_in": "r²SCAN", "before_relaxation": {"source": "a calculated one from the Alexandria database", "space_group": "R-3m", "cell": {"a": 5.305, "c": 12.531}, "sites": [["Mg", "6c", 0, 0, 0.3719], ["Rh", "3a", 0, 0, 0], ["Al", "9d", 0.5, 0, 0.5]]}}, "notes_on_the_results": {"notes": ["Another structure of this formula, one built by analogy with a form of Mg₂RhGa₃, in space group P6_3/mmc, lies 7 meV per atom below the crystal. That structure has a formation energy of −0.465 eV per atom and 16.7 Å³ per atom, and is listed with 12 atoms in its primitive cell. On its own mesh of k-points, that structure's gap is zero in r²SCAN.", "The relaxed crystal is itself among the listed phases, one from Alexandria.", "No lower state came from starting with parallel or opposed spins.", "Its electrons could fill whole bands, but these overlap the next by at least 1.44 eV."]}, "run_times": {"relaxation_and_ground_state": ["The learned potential PET-MAD, first guess at the structure, which DFT may not use (6 atoms): 11 s on 4 vCPUs (AMD EPYC).", "r²SCAN single point, 8 runs: from 6 s (6 atoms, 432 k-points, light settings) to 16 s (6 atoms, 108 k-points, spin-polarised) on 4 vCPUs, summing to 83 s.", "r²SCAN single point, 2 runs (12 atoms, spin-polarised, light settings): 8 s (216 k-points) and 10 s (200 k-points) on 16 vCPUs.", "r²SCAN relaxation (6 atoms, 7×7×7 k-mesh, 5 steps): 12 s on 4 vCPUs (Intel Xeon).", "r²SCAN single point with band energies (6 atoms, 8×8×8 k-mesh, bands at 247 k-points): 16 s on 4 vCPUs (Intel Xeon).", "Together these used 13 vCPU-minutes."]}}